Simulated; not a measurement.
{"formula": "Sn2P2O7", "space_group": "P2_1/c", "property": "large polarons", "method": {"name": "r²SCAN, by Fröhlich's model and Feynman's solution of it, from the band masses, the Born charges and the vibrations at Γ", "program": "dft", "known_error": "In our tests on six simple semiconductors and halides, the electrons' coupling lay within 20% of the value that follows from measurements in five (listed by Devreese, arXiv:cond-mat/0004497) and was half of it in CuCl (whose measured phonon we took from memory), and holes, edges of d or f bands and compounds of Pb, Bi or Po weren't tested."}, "notes": ["Spin–orbit coupling is left out. Where an edge is made of the levels of Sn, other than s levels, it can change that carrier's mass severalfold, and the other values change with the mass.", "Masses are in electron masses, at the polar phonons' energy from each band edge, and α is the Fröhlich coupling. The model leaves out short-range forces, which can trap a carrier whatever its α.", "Here k is in the reciprocal vectors of the cell that is given.", "The remaining notes are on the crystal's structure and ground state.", "The gap in r²SCAN is typically 20 to 30% too narrow, by our tests."], "caution": "Some of these results are doubtful; see the notes after them.", "values": {"electron_frohlich_coupling": null, "electron_polaron_binding_meV": null, "electron_polaron_mass_m_e": null, "hole_frohlich_coupling": null, "hole_polaron_binding_meV": null, "hole_polaron_mass_m_e": null, "mean_longitudinal_polar_phonon_meV": null}, "structure": {"cell": {"a": 5.227, "b": 9.661, "c": 7.443, "beta": 115.21}, "sites": [["Sn", "4e", 0.3535, 0.1178, 0.6408], ["P", "4e", 0.116, 0.6079, 0.3917], ["O", "2a", 0, 0, 0], ["O", "4e", 0.0846, 0.2302, 0.171], ["O", "4e", 0.1033, 0.5367, 0.2047], ["O", "4e", 0.4147, 0.6454, 0.5359]], "relaxed_in": "r²SCAN", "starting_structure": "a calculated one from the Materials Project"}, "ground_state": {"method": "r²SCAN", "program": "dft", "energy_above_hull_meV_per_atom": 16, "magnetic_order": "none"}, "notes_on_the_results": {"notes": ["A vibration at Γ is imaginary, at 88i cm⁻¹, so the crystal would distort. That vibration's kinetic energy is 98% O.", "ε∞ is 3.37. What follows is for the undistorted crystal, and leaves out any vibration that stays imaginary with the long wave's own field. By the others, 1/ε∞ − 1/ε₀, as a mean over directions, is 0.214. The longitudinal polar modes that screen most lie between 4 and 148 meV. One mean stands for them only roughly. Of all this, only ε∞ counts as a value.", "Electrons, at the zone-boundary point k = (0, 0, 0.5): the conductivity mass is 0.90, and α uses ⟨√m⟩² = 0.85, over 2 bands. Summed over the polar modes, α is 4.51, and with a mean phonon of 36 meV the length √(ħ/2mω) is 11.1 Å. The polaron is bound by 176 meV, and its mass is 3.4. The bands' mixing, which is left out, would make the polaron heavier. By direction and band, the masses run from about 0.40 to 2.0 or more, so one mass stands for them only roughly. Another valley at the zone-boundary point k = (0.5, 0, 0), 0.13 eV further from the gap, is left out. None of these numbers for the electrons counts as a value, since the crystal would distort.", "Holes, at a point near k = (0.17, 0, −0.49): the conductivity mass is 1.4, and α uses ⟨√m⟩² = 1.4. Summed over the polar modes, α is 6.05, and with a mean phonon of 36 meV the length √(ħ/2mω) is 8.6 Å. The polaron is bound by 243 meV, and its mass is 10. The polaron's binding and mass are unsure, since so strongly coupled a carrier may well trap itself and hop, which a large polaron's model doesn't describe. None of these numbers for the holes counts as a value, since the crystal would distort.", "The remaining notes are on the crystal's structure and ground state.", "The crystal lies 16 meV per atom above another structure of this formula, a measured one (COD 4000542) in space group P-1."]}, "run_times": {"this_property": ["r²SCAN DFPT Γ-point phonons, permittivity and Born charges with their ground state (22 atoms, 36 k-points, further k-points of its own for the field's response): 56 s on 16 vCPUs (AMD EPYC).", "r²SCAN single point with band energies, 2 runs (22 atoms, 36 k-points): 11 s (bands at 105 k-points) and 25 s (bands at 196 k-points) on 16 vCPUs (AMD EPYC).", "r²SCAN single point with band energies, 3 runs (22 atoms, 36 k-points, bands at 5 k-points): 15 to 20 s each on 4 vCPUs (AMD EPYC), summing to 51 s.", "Together these used 28 vCPU-minutes."]}}